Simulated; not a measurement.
{"series": "on hydroxylated wurtzite ZnO(10-10), with 3.0 terminal OH, 3.0 bridging OH and 3.0 H₂O per nm²: ZrL₄ binds at O–H and loses L as HL", "what_changes": "the ligand L", "about": "These values are gathered from the members' own records, and the series may have further members that aren't given here. A pair of members is compared in the methods that have both. The methods disagree on it if two put it in opposite orders, each by more than any stated margin, and it's otherwise too close to tell if one is within that margin. Signs are counted likewise. A percentage is null where the mean size is within the margin. Agreement between methods doesn't show that they're right.", "quantities": [{"quantity": "the barrier from the lowest earlier minimum on the surface to the saddle, in eV", "methods_and_checks": ["Plane-wave PAW DFT on slabs in the DFT code, with no zero-point terms. A learned potential proposed the structures, r²SCAN+rVV10 converged them, and any other method is a single point on those. This sort of step missed our check against measurements. Against 4 measured apparent activation energies, of silanes with silica's OH and of water with Al–CH₃, with zero-point terms added, r²SCAN+rVV10 was off by 0.27 eV on average (31% of their mean size), and too low in 2. On the same structures the error was 0.26 eV (30%) in HSE06-D3(BJ), 0.28 eV (33%) in rev-vdW-DF2, 0.48 eV (56%) in RPBE. Of 5 differences over 0.3 eV between those cases, r²SCAN+rVV10 had the right sign in 3, and was off by 0.45 eV (55%) on average. One reference was measured in supercritical CO₂, and one is our slope through two measured rates. No barrier of a metal precursor, or on a nitride, was checked. As a rough test of energies, one molecule's ligand exchanges in r²SCAN+rVV10 released this share of a whole cycle's measured heat, which includes the film's condensation: 72% for Al₂O₃. RPBE has no dispersion term, so can put a state that dispersion binds, as it does a large adsorbed molecule, far too high. The methods' agreement is therefore also counted without it."], "members": [{"member": "Cl", "note": "Its own record lists a doubt. Its saddle is very loose, or another motion's.", "r²SCAN+rVV10": 1.24, "HSE06-D3(BJ)": 1.3, "rev-vdW-DF2": 1.13, "RPBE": 1.13, "ωB97M-V": 1.41}, {"member": "NMe₂", "note": "Its own record lists a doubt. Its path starts with one bond already parted, for which no saddle was located.", "r²SCAN+rVV10": 0.19, "HSE06-D3(BJ)": 0.22, "rev-vdW-DF2": 0.22, "RPBE": 0.32}], "agreement": {"margin": 0.03, "all methods but RPBE": {"on_each_member's_sign": {"agree": 2, "disagree": 0}, "on_each_pair's_order": {"agree": 1, "disagree": 0}}, "all methods": {"on_each_member's_sign": {"agree": 2, "disagree": 0}, "on_each_pair's_order": {"agree": 1, "disagree": 0}}, "HSE06-D3(BJ) against r²SCAN+rVV10": {"on_each_member's_sign": {"agree": 2, "disagree": 0}, "on_each_pair's_order": {"agree": 1, "disagree": 0}, "mean_difference": 0.045, "mean_absolute_difference_as_percent_of_the_mean_size": 6.3, "mean_absolute_difference_in_changes_between_members_as_percent_of_their_mean_size": 2.9}, "rev-vdW-DF2 against r²SCAN+rVV10": {"on_each_member's_sign": {"agree": 2, "disagree": 0}, "on_each_pair's_order": {"agree": 1, "disagree": 0}, "mean_difference": -0.04, "mean_absolute_difference_as_percent_of_the_mean_size": 9.8, "mean_absolute_difference_in_changes_between_members_as_percent_of_their_mean_size": 13.3}, "RPBE against r²SCAN+rVV10": {"on_each_member's_sign": {"agree": 2, "disagree": 0}, "on_each_pair's_order": {"agree": 1, "disagree": 0}, "mean_difference": 0.01, "mean_absolute_difference_as_percent_of_the_mean_size": 16.8, "mean_absolute_difference_in_changes_between_members_as_percent_of_their_mean_size": 22.9}}}, {"quantity": "the largest rise on the whole way from the reactants to the products, any desorption included, in eV", "methods_and_checks": ["Plane-wave PAW DFT on slabs in the DFT code, with no zero-point terms. A learned potential proposed the structures, r²SCAN+rVV10 converged them, and any other method is a single point on those. This sort of step missed our check against measurements. Against 4 measured apparent activation energies, of silanes with silica's OH and of water with Al–CH₃, with zero-point terms added, r²SCAN+rVV10 was off by 0.27 eV on average (31% of their mean size), and too low in 2. On the same structures the error was 0.26 eV (30%) in HSE06-D3(BJ), 0.28 eV (33%) in rev-vdW-DF2, 0.48 eV (56%) in RPBE. Of 5 differences over 0.3 eV between those cases, r²SCAN+rVV10 had the right sign in 3, and was off by 0.45 eV (55%) on average. One reference was measured in supercritical CO₂, and one is our slope through two measured rates. No barrier of a metal precursor, or on a nitride, was checked. As a rough test of energies, one molecule's ligand exchanges in r²SCAN+rVV10 released this share of a whole cycle's measured heat, which includes the film's condensation: 72% for Al₂O₃. RPBE has no dispersion term, so can put a state that dispersion binds, as it does a large adsorbed molecule, far too high. The methods' agreement is therefore also counted without it."], "members": [{"member": "Cl", "note": "Its own record lists a doubt. Its saddle is very loose, or another motion's.", "r²SCAN+rVV10": 1.24, "HSE06-D3(BJ)": 1.3, "rev-vdW-DF2": 1.13, "RPBE": 1.13, "ωB97M-V": 1.41}, {"member": "NMe₂", "note": "Its own record lists a doubt. Its path starts with one bond already parted, for which no saddle was located.", "r²SCAN+rVV10": 0.24, "HSE06-D3(BJ)": 0.22, "rev-vdW-DF2": 0.22, "RPBE": 0.81}], "agreement": {"margin": 0.03, "all methods but RPBE": {"on_each_member's_sign": {"agree": 2, "disagree": 0}, "on_each_pair's_order": {"agree": 1, "disagree": 0}}, "all methods": {"on_each_member's_sign": {"agree": 2, "disagree": 0}, "on_each_pair's_order": {"agree": 1, "disagree": 0}}, "HSE06-D3(BJ) against r²SCAN+rVV10": {"on_each_member's_sign": {"agree": 2, "disagree": 0}, "on_each_pair's_order": {"agree": 1, "disagree": 0}, "mean_difference": 0.02, "mean_absolute_difference_as_percent_of_the_mean_size": 5.4, "mean_absolute_difference_in_changes_between_members_as_percent_of_their_mean_size": 8.0}, "rev-vdW-DF2 against r²SCAN+rVV10": {"on_each_member's_sign": {"agree": 2, "disagree": 0}, "on_each_pair's_order": {"agree": 1, "disagree": 0}, "mean_difference": -0.065, "mean_absolute_difference_as_percent_of_the_mean_size": 8.8, "mean_absolute_difference_in_changes_between_members_as_percent_of_their_mean_size": 9.0}, "RPBE against r²SCAN+rVV10": {"on_each_member's_sign": {"agree": 2, "disagree": 0}, "on_each_pair's_order": {"agree": 1, "disagree": 0}, "mean_difference": 0.23, "mean_absolute_difference_as_percent_of_the_mean_size": 45.9, "mean_absolute_difference_in_changes_between_members_as_percent_of_their_mean_size": 68.0}}}, {"quantity": "the saddle's energy from the gas, in eV", "methods_and_checks": ["Plane-wave PAW DFT on slabs in the DFT code, with no zero-point terms. A learned potential proposed the structures, r²SCAN+rVV10 converged them, and any other method is a single point on those. This sort of step missed our check against measurements. Against 4 measured apparent activation energies, of silanes with silica's OH and of water with Al–CH₃, with zero-point terms added, r²SCAN+rVV10 was off by 0.27 eV on average (31% of their mean size), and too low in 2. On the same structures the error was 0.26 eV (30%) in HSE06-D3(BJ), 0.28 eV (33%) in rev-vdW-DF2, 0.48 eV (56%) in RPBE. Of 5 differences over 0.3 eV between those cases, r²SCAN+rVV10 had the right sign in 3, and was off by 0.45 eV (55%) on average. One reference was measured in supercritical CO₂, and one is our slope through two measured rates. No barrier of a metal precursor, or on a nitride, was checked. As a rough test of energies, one molecule's ligand exchanges in r²SCAN+rVV10 released this share of a whole cycle's measured heat, which includes the film's condensation: 72% for Al₂O₃. RPBE has no dispersion term, so can put a state that dispersion binds, as it does a large adsorbed molecule, far too high. The methods' agreement is therefore also counted without it."], "members": [{"member": "Cl", "note": "Its own record lists a doubt. Its saddle is very loose, or another motion's.", "r²SCAN+rVV10": -1.03, "HSE06-D3(BJ)": -1.05, "rev-vdW-DF2": -0.67, "RPBE": 0.74, "ωB97M-V": -1.08}, {"member": "NMe₂", "note": "Its own record lists a doubt. Its path starts with one bond already parted, for which no saddle was located.", "r²SCAN+rVV10": -1.49, "HSE06-D3(BJ)": -1.34, "rev-vdW-DF2": -1.13, "RPBE": 0.81}], "agreement": {"margin": 0.03, "all methods but RPBE": {"on_each_member's_sign": {"agree": 2, "disagree": 0}, "on_each_pair's_order": {"agree": 1, "disagree": 0}}, "all methods": {"on_each_member's_sign": {"agree": 0, "disagree": 2}, "on_each_pair's_order": {"agree": 0, "disagree": 1}}, "HSE06-D3(BJ) against r²SCAN+rVV10": {"on_each_member's_sign": {"agree": 2, "disagree": 0}, "on_each_pair's_order": {"agree": 1, "disagree": 0}, "mean_difference": 0.065, "mean_absolute_difference_as_percent_of_the_mean_size": 6.7, "mean_absolute_difference_in_changes_between_members_as_percent_of_their_mean_size": 37.0}, "rev-vdW-DF2 against r²SCAN+rVV10": {"on_each_member's_sign": {"agree": 2, "disagree": 0}, "on_each_pair's_order": {"agree": 1, "disagree": 0}, "mean_difference": 0.36, "mean_absolute_difference_as_percent_of_the_mean_size": 28.6, "mean_absolute_difference_in_changes_between_members_as_percent_of_their_mean_size": 0.0}, "RPBE against r²SCAN+rVV10": {"on_each_member's_sign": {"agree": 0, "disagree": 2}, "on_each_pair's_order": {"agree": 0, "disagree": 1}, "mean_difference": 2.04, "mean_absolute_difference_as_percent_of_the_mean_size": 161.5, "mean_absolute_difference_in_changes_between_members_as_percent_of_their_mean_size": 115.2}}}, {"quantity": "the reaction energy, in eV", "methods_and_checks": ["Plane-wave PAW DFT on slabs in the DFT code, with no zero-point terms. A learned potential proposed the structures, r²SCAN+rVV10 converged them, and any other method is a single point on those. This sort of step missed our check against measurements. Against 4 measured apparent activation energies, of silanes with silica's OH and of water with Al–CH₃, with zero-point terms added, r²SCAN+rVV10 was off by 0.27 eV on average (31% of their mean size), and too low in 2. On the same structures the error was 0.26 eV (30%) in HSE06-D3(BJ), 0.28 eV (33%) in rev-vdW-DF2, 0.48 eV (56%) in RPBE. Of 5 differences over 0.3 eV between those cases, r²SCAN+rVV10 had the right sign in 3, and was off by 0.45 eV (55%) on average. One reference was measured in supercritical CO₂, and one is our slope through two measured rates. No barrier of a metal precursor, or on a nitride, was checked. As a rough test of energies, one molecule's ligand exchanges in r²SCAN+rVV10 released this share of a whole cycle's measured heat, which includes the film's condensation: 72% for Al₂O₃. RPBE has no dispersion term, so can put a state that dispersion binds, as it does a large adsorbed molecule, far too high. The methods' agreement is therefore also counted without it."], "members": [{"member": "Cl", "note": "Its own record lists a doubt. In RPBE another of its products lies lower.", "r²SCAN+rVV10": -1.15, "HSE06-D3(BJ)": -1.18, "rev-vdW-DF2": -0.7, "RPBE": 0.54, "ωB97M-V": -1.39}, {"member": "NMe₂", "note": "Its own record lists a doubt.", "r²SCAN+rVV10": -1.75, "HSE06-D3(BJ)": -1.79, "rev-vdW-DF2": -1.46, "RPBE": -0.47}], "agreement": {"margin": 0.03, "all methods but RPBE": {"on_each_member's_sign": {"agree": 2, "disagree": 0}, "on_each_pair's_order": {"agree": 1, "disagree": 0}}, "all methods": {"on_each_member's_sign": {"agree": 1, "disagree": 1}, "on_each_pair's_order": {"agree": 1, "disagree": 0}}, "HSE06-D3(BJ) against r²SCAN+rVV10": {"on_each_member's_sign": {"agree": 2, "disagree": 0}, "on_each_pair's_order": {"agree": 1, "disagree": 0}, "mean_difference": -0.035, "mean_absolute_difference_as_percent_of_the_mean_size": 2.4, "mean_absolute_difference_in_changes_between_members_as_percent_of_their_mean_size": 1.7}, "rev-vdW-DF2 against r²SCAN+rVV10": {"on_each_member's_sign": {"agree": 2, "disagree": 0}, "on_each_pair's_order": {"agree": 1, "disagree": 0}, "mean_difference": 0.37, "mean_absolute_difference_as_percent_of_the_mean_size": 25.5, "mean_absolute_difference_in_changes_between_members_as_percent_of_their_mean_size": 26.7}, "RPBE against r²SCAN+rVV10": {"on_each_member's_sign": {"agree": 1, "disagree": 1}, "on_each_pair's_order": {"agree": 1, "disagree": 0}, "mean_difference": 1.48, "mean_absolute_difference_as_percent_of_the_mean_size": 102.4, "mean_absolute_difference_in_changes_between_members_as_percent_of_their_mean_size": 68.3}}}]}